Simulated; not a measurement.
{"formula": "BaCu(PO4)Cl", "space_group": "P2_12_12_1", "property": "orbital make-up of the electronic states", "method": {"name": "r²SCAN+U (U = 3 eV on Cu), with Löwdin's projections of the states", "program": "our DFT code", "known_error": "In our tests on eleven compounds of Cr to Ni, VASP's U, which acts on other orbitals than our DFT code's, gave the d states 1 to 9 points more of the valence edge, in one made the lowest empty state another band's, and moved the d states' centre up by up to 0.4 eV and the anion's p down by up to 0.6 in the five where those were compared, while another choice of orbitals often changes a share by 10 to 60% of itself."}, "notes": ["Our DFT code projects the states on free atoms' orbitals, made orthogonal by Löwdin's method, and our own script averages over energy, so counts and shares are approximate.", "A shell's centre is the mean energy of the middle 80% of its filled states, over all its element's atoms, and its marks are the means around their 10% and 90% points. Its count includes its share of the bonds, so a formally empty shell has one too.", "What a shell has below the lowest energy that is counted, as in the 2s bands of N, O and F, is left out, so its count can be short.", "Energies are from the valence-band top, and states are counted down to −12 eV, or −17 for Ba 5p. A shell may have gaps between its marks, so its centre is a mean and needn't be a level. Weight in a distant band can pull a mark far out, and the centre too.", "The U lowers the filled states of the shell that it acts on and raises the empty ones, so these figures depend on its size.", "The shares of the highest filled and the lowest empty state are means over any states that are degenerate with them. Those within 0.3 eV can differ, since a flatter band nearby can outweigh that state.", "The rest of the states lies in shells that aren't named, such as most elements' outer s, or in no orbital, as between the atoms. Most metals' empty p shells aren't projected on, so their neighbours' counts and shares take in part of that weight.", "The empty d shell of Ba is projected on for the shares, and not for the counts.", "The d shell of Ba is wide enough to take in part of the neighbours' states, so its weight in the filled states can be too high.", "These states are calculated without spin–orbit coupling, which would split Ba 5p.", "The remaining notes are on the crystal's structure and ground state.", "In our tests on ten oxides and oxychlorides of divalent Cu, the gap in r²SCAN with a U missed measured ones by 0.4 eV on average, and was from 1.0 too narrow to 0.4 too wide.", "r²SCAN+U can choose the wrong magnetic order, or give one to a crystal that really has none."], "caution": "The crystal's structure or ground state is in some doubt; see the notes after the results.", "values": {"filled_shells": {"Ba 5p": {"electrons_per_atom": 6.0, "centre_eV": -10.4, "lower_mark_eV": -10.6, "upper_mark_eV": -9.1}, "Cu 3d": {"electrons_per_atom": 9.2, "centre_eV": -3.37, "lower_mark_eV": -5.5, "upper_mark_eV": -1.5}, "P 3p": {"electrons_per_atom": 1.0, "centre_eV": -5.41, "lower_mark_eV": -6.4, "upper_mark_eV": -2.9}, "O 2p": {"electrons_per_atom": 5.1, "centre_eV": -3.25, "lower_mark_eV": -6.6, "upper_mark_eV": -0.9}, "Cl 3p": {"electrons_per_atom": 5.8, "centre_eV": -0.89, "lower_mark_eV": -2.4, "upper_mark_eV": -0.2}}, "shares_within_0.3_eV_of_the_valence_band_top_percent": {"Cl 3p": 83, "O 2p": 11, "Cu 3d": 4, "Ba 5d": 1, "the rest": 1}, "shares_within_0.3_eV_of_the_conduction_band_bottom_percent": {"Cu 3d": 67, "O 2p": 26, "P 3p": 1, "Ba 5d": 1, "the rest": 4}, "shares_of_the_highest_filled_state_percent": {"Cl 3p": 88, "O 2p": 6, "Cu 3d": 3, "Ba 5d": 1, "the rest": 1}, "shares_of_the_lowest_empty_state_percent": {"Cu 3d": 69, "O 2p": 24, "Ba 5d": 1, "P 3p": 1, "the rest": 5}}, "structure": {"cell": {"a": 7.293, "b": 7.884, "c": 8.691}, "sites": [["Ba", "4a", 0.1271, 0.0138, 0.2067], ["Cu", "4a", 0.1346, 0.4904, 0.6787], ["P", "4a", 0.1269, 0.6857, 0.9193], ["O", "4a", 0.0259, 0.0807, 0.6566], ["O", "4a", 0.0794, 0.8771, 0.9157], ["O", "4a", 0.1627, 0.6391, 0.0883], ["O", "4a", 0.2058, 0.3491, 0.3135], ["Cl", "4a", 0.1659, 0.7336, 0.465]], "relaxed_in": "r²SCAN+U (U = 3 eV on Cu)", "starting_structure": "a calculated one from the Materials Project"}, "ground_state": {"method": "r²SCAN+U", "program": "our DFT code", "energy_above_hull_meV_per_atom": 0, "magnetic_order": "antiferromagnetic"}, "notes_on_the_results": {"notes": ["The highest energy at which Ba 5p holds most of the states is −10.09 eV, and the next band begins 1.50 eV above that.", "The remaining notes are on the crystal's structure and ground state.", "The electrons with a U may settle in several states, and this is the lowest that a search found in this cell."]}, "run_times": {"this_property": ["Our DFT code, r²SCAN+U single point with density of states, 2 runs (32 atoms, 48 k-points, 392-point k-mesh for the density of states, spin-polarised): 8.9 to 11 min each on 16 vCPUs (AMD EPYC).", "Of these, the runs added for the analysis of the shells (methods run: r²SCAN+U) used 2.4 vCPU-hours.", "Of these, the runs added for the analysis of the band edges (methods run: r²SCAN+U) used 3.0 vCPU-hours.", "A calculation may also rest on runs that weren't added for it."]}}